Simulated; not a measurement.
{"formula": "SrRh3As2", "space_group": "C2/m", "property": "orbital make-up of the electronic states", "method": {"name": "r²SCAN, with Löwdin's projections of the states", "program": "our DFT code", "known_error": "In our tests on 61 crystals, our DFT code and VASP agreed within 0.05 eV on a centre and 1 point on a share nine times in ten, but another choice of orbitals often changes a share by 10 to 60% of itself, and typically moves a centre by 0.1 eV, or by 0.3 for an early metal's d and 0.7 for a metal's p."}, "notes": ["Our DFT code projects the states on free atoms' orbitals, made orthogonal by Löwdin's method, and our own script averages over energy, so counts and shares are approximate.", "A shell's centre is the mean energy of the middle 80% of its filled states, over all its element's atoms, and its marks are the means around their 10% and 90% points. Its count includes its share of the bonds, so a formally empty shell has one too.", "Energies are from the Fermi level, and states are counted down to −12 eV, or −17 for As 4s and As 4p. A shell may have gaps between its marks, so its centre is a mean and needn't be a level. Weight in a distant band can pull a mark far out, and the centre too.", "Densities of states are of both spins, and are converged to about 5%, except beside narrow peaks and in dips. Those at the Fermi level are averaged over about 0.1 eV, so beside a steep edge they take in its tail.", "The rest of the states lies in shells that aren't named, such as most elements' outer s, or in no orbital, as between the atoms. Most metals' empty p shells aren't projected on, so their neighbours' counts and shares take in part of that weight.", "The empty d shell of Sr is projected on for the shares, and not for the counts.", "The d shell of Sr is wide enough to take in part of the neighbours' states, so its weight at the Fermi level can be too high."], "values": {"filled_shells": {"Rh 4d": {"electrons_per_atom": 8.4, "centre_eV": -2.54, "lower_mark_eV": -5.0, "upper_mark_eV": -0.9}, "As 4s": {"electrons_per_atom": 1.6, "centre_eV": -11.92, "lower_mark_eV": -12.8, "upper_mark_eV": -7.3}, "As 4p": {"electrons_per_atom": 3.6, "centre_eV": -4.26, "lower_mark_eV": -6.1, "upper_mark_eV": -1.2}}, "states_at_the_fermi_level_per_eV_per_atom": 0.43, "mean_states_per_eV_per_atom_in_ranges_from_the_fermi_level": {"−1.5 to 0 eV": 0.93, "−0.3 to 0 eV": 0.38, "0 to 0.3 eV": 0.47, "0 to 1.5 eV": 0.46}, "shares_at_the_fermi_level_percent": {"Rh 4d": 64, "As 4p": 21, "Sr 4d": 8, "As 4s": 2, "the rest": 6}, "states_at_the_fermi_level_per_eV_per_atom_of_its_element": {"Sr 4d": 0.21, "Rh 4d": 0.54, "As 4s": 0.02, "As 4p": 0.26}}, "structure": {"cell": {"a": 16.427, "b": 4.018, "c": 10.015, "beta": 107.32}, "sites": [["Sr", "2a", 0, 0, 0], ["Sr", "4i", 0.1582, 0, 0.7], ["Rh", "2d", 0, 0.5, 0.5], ["Rh", "4i", 0.043, 0, 0.3289], ["Rh", "4i", 0.2181, 0, 0.3975], ["Rh", "4i", 0.3197, 0, 0.0357], ["Rh", "4i", 0.3716, 0, 0.7876], ["As", "4i", 0.1955, 0, 0.1296], ["As", "4i", 0.3615, 0, 0.5459], ["As", "4i", 0.4638, 0, 0.2228]], "relaxed_in": "r²SCAN", "starting_structure": "a calculated one from the Alexandria database"}, "ground_state": {"method": "r²SCAN", "program": "our DFT code", "energy_above_hull_meV_per_atom": 3, "magnetic_order": "none"}, "notes_on_the_results": {"notes": ["Within 1.5 eV of the Fermi level the density of states, per eV and atom and averaged over about 0.1 eV, is highest (1.58) at −1.25 eV. Within 1.5 eV of the Fermi level it is lowest (0.29) at +0.40 eV."]}, "run_times": {"this_property": ["Our DFT code, r²SCAN single point with density of states, 2 runs (18 atoms, 324 k-points, 2,023-point k-mesh for the density of states): 2.4 to 3.9 min each on 16 vCPUs.", "Of these, the runs added for the analysis of the shells (methods run: r²SCAN) used 62 vCPU-minutes.", "Of these, the runs added for the analysis of the Fermi level (methods run: r²SCAN) used 38 vCPU-minutes.", "A calculation may also rest on runs that weren't added for it."]}}